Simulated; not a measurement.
{"formula": "LaMg6Sn2", "space_group": "P4/mmm", "property": "orbital make-up of the electronic states", "method": {"name": "r²SCAN, with Löwdin's projections of the states", "program": "our DFT code", "known_error": "In our tests on 61 crystals, our DFT code and VASP agreed within 0.05 eV on a centre and 1 point on a share nine times in ten, but another choice of orbitals often changes a share by 10 to 60% of itself, and typically moves a centre by 0.1 eV, or by 0.3 for an early metal's d and 0.7 for a metal's p."}, "notes": ["Our DFT code projects the states on free atoms' orbitals, made orthogonal by Löwdin's method, and our own script averages over energy, so counts and shares are approximate.", "A shell's centre is the mean energy of the middle 80% of its filled states, over all its element's atoms, and its marks are the means around their 10% and 90% points. Its count includes its share of the bonds, so a formally empty shell has one too.", "Energies are from the Fermi level, and states are counted down to −12 eV, or −17 for La 5d, Sn 5s and Sn 5p. A shell may have gaps between its marks, so its centre is a mean and needn't be a level. Weight in a distant band can pull a mark far out, and the centre too.", "Densities of states are of both spins, and are converged to about 5%, except beside narrow peaks and in dips. Those at the Fermi level are averaged over about 0.1 eV, so beside a steep edge they take in its tail.", "The d shell of La is wide enough to take in part of the neighbours' states, so its weight in the filled states and at the Fermi level can be too high.", "The f shell of La is empty in the free atom, so its count is mixed in from other states, and its weight in the filled states and at the Fermi level depends much on the projection.", "These states are calculated without spin–orbit coupling, which would split Sn 5p."], "caution": "Some of these results are doubtful; see the notes after them.", "structure": {"cell": {"a": 4.528, "c": 10.937}, "sites": [["La", "1a", 0, 0, 0], ["Mg", "1b", 0, 0, 0.5], ["Mg", "1d", 0.5, 0.5, 0.5], ["Mg", "4i", 0, 0.5, 0.2957], ["Sn", "2h", 0.5, 0.5, 0.1308]], "relaxed_in": "r²SCAN", "starting_structure": "a calculated one from the Alexandria database"}, "values": {"filled_shells": {"La 5d": {"electrons_per_atom": 2.3, "centre_eV": -2.02, "lower_mark_eV": -6.4, "upper_mark_eV": -0.3}, "La 4f": {"electrons_per_atom": 0.2, "centre_eV": -1.25, "lower_mark_eV": -3.9, "upper_mark_eV": -0.1}, "Sn 5s": {"electrons_per_atom": 1.6, "centre_eV": -7.65, "lower_mark_eV": -9.1, "upper_mark_eV": -3.0}, "Sn 5p": {"electrons_per_atom": 3.6, "centre_eV": -2.62, "lower_mark_eV": -5.2, "upper_mark_eV": -0.9}}, "states_at_the_fermi_level_per_eV_per_atom": 0.35, "mean_states_per_eV_per_atom_in_ranges_from_the_fermi_level": {"−1.5 to 0 eV": 0.37, "−0.3 to 0 eV": 0.34, "0 to 0.3 eV": 0.4, "0 to 1.5 eV": 0.63}, "shares_at_the_fermi_level_percent": {"La 5d": 20, "Sn 5p": 18, "La 4f": 4, "Sn 5s": 3, "the rest": 55}, "states_at_the_fermi_level_per_eV_per_atom_of_its_element": {"La 5d": 0.64, "La 4f": 0.12, "Sn 5s": 0.046, "Sn 5p": 0.28}}, "ground_state": {"method": "r²SCAN", "program": "our DFT code", "energy_above_hull_meV_per_atom": 48, "magnetic_order": "none"}, "notes_on_the_results": {"notes": ["Within 1.5 eV of the Fermi level the density of states, per eV and atom and averaged over about 0.1 eV, is highest (2.19) at the upper end of that range. Within 1.5 eV of the Fermi level it is lowest (0.32) at −0.90 eV.", "The rest of the states lies in shells that aren't named, such as most elements' outer s, or in no orbital, as between the atoms. At the Fermi level it is so large that the named shells are a poor description. Most metals' empty p shells aren't projected on, so their neighbours' counts and shares take in part of that weight."]}, "run_times": {"this_property": ["Our DFT code, r²SCAN single point with density of states (9 atoms, 256 k-points, 1,350-point k-mesh for the density of states): 15 s on 16 vCPUs (AMD EPYC)."]}}